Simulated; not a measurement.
{"formula": "Ag3SiF7", "space_group": "Cm", "property": "surface energy and band edges", "of": {"face": "(0 1 0)", "termination": "Ag, with 2 F at 0.42 Å beneath it as cut"}, "method": {"name": "r²SCAN on a slab, with HSE06 for the band edges that are marked so", "program": "dft", "known_error": "In our tests on ten faces, ionisation energies were on average 0.4 eV off in HSE06 and 0.8 in r²SCAN, and up to 1.1 and 1.7 too low (MgO), and seven faces' affinities 0.3 and 0.4 eV off on average, and up to 0.9 and 1.2; the surface energy is untested."}, "notes": ["The band edges are the crystal's own, and leave out the face's states in the gap.", "The cut breaks 15.2 Ag–F (2.40 to 2.65 Å) bonds per nm², besides 10.1 Ag–F (2.67 to 2.69 Å) contacts, for the two new faces together.", "The slab is bare and stoichiometric. A learned potential (PET-OMat) chose its cut and starting positions, from which r²SCAN relaxed it, with its middle held. A reconstruction may have been missed.", "The remaining notes are on the crystal's structure and ground state.", "r²SCAN puts Cu's and Ag's filled d levels too high, so such a compound's gap is typically 1 to 2 eV too narrow, and can close."], "caution": "Some of these results are doubtful; see the notes after them.", "structure": {"cell": {"a": 7.152, "b": 7.198, "c": 5.945, "beta": 111.52}, "sites": [["Ag", "2a", 0, 0, 0], ["Ag", "4b", 0.0599, 0.2254, 0.4437], ["Si", "2a", 0.5027, 0, 0.9668], ["F", "2a", -0.0767, 0, 0.5881], ["F", "2a", 0.3993, 0, 0.1877], ["F", "2a", 0.6093, 0, 0.7573], ["F", "4b", 0.168, 0.3337, 0.1284], ["F", "4b", 0.3427, 0.1677, 0.8193]], "relaxed_in": "r²SCAN", "starting_structure": "a calculated one from the Alexandria database", "slab": {"atoms": 66, "thickness_A": 21.6, "surface_cell": {"a": 5.95, "b": 7.44, "gamma": 116.5}}}, "values": {"surface_energy_J_per_m2": 0.31, "ionisation_energy_eV": 7.58, "electron_affinity_eV": 5.9, "ionisation_energy_hse06_eV": 8.63, "electron_affinity_hse06_eV": 5.57, "gap_at_face_eV": 1.34, "filled_surface_states_above_valence_top_eV": 0.34, "tensile_surface_stress_averaged_over_directions_N_per_m": 0.6, "outer_atoms_move_out_from_slab_middle_A": {"Ag": -0.88}}, "ground_state": {"method": "r²SCAN", "program": "dft", "energy_above_hull_meV_per_atom": 26, "magnetic_order": "none"}, "notes_on_the_results": {"notes": ["Relaxing moves Ag atoms by up to 1.9 Å, so the values are of a face that has rearranged, and may no longer end as it was cut.", "The remaining notes are on the crystal's structure and ground state.", "The crystal's relaxation moved far from the starting structure."]}, "run_times": {"this_property": ["The learned potential PET-OMat, first guess at the structure, which DFT may not use (11 atoms): 11 s on 4 vCPUs (AMD EPYC).", "The learned potential PET-OMat, screening and relaxations of candidate slabs, 6 runs (at most 128 atoms): from 2.1 min (1 face) to 7.6 min (13 faces) on 16 vCPUs, summing to 22 min.", "r²SCAN single point, 26 runs: from 22 s (66 atoms, 12 k-points, cell with vacuum) to 9.8 min (77 atoms, 72 k-points, cell with vacuum) on 16 vCPUs, summing to 78 min.", "r²SCAN single point, 7 runs: from 15 s (11 atoms, 80 k-points) to 46 s (44 atoms, 6 k-points, cell with vacuum) on 4 vCPUs (Intel Xeon), summing to 2.5 min.", "r²SCAN relaxation in a fixed cell, 2 runs (9 k-points, cell with vacuum): 62 s (44 atoms, 12 steps) and 97 s (66 atoms, 9 steps) on 16 vCPUs (Intel Xeon).", "r²SCAN single point with band energies (66 atoms, 12 k-points, bands at 29 k-points, cell with vacuum): 2.4 min on 16 vCPUs (Intel Xeon).", "r²SCAN single point with band energies, 2 runs (11 atoms, bands at 1 k-point): 11 s (45 k-points) and 14 s (75 k-points) on 4 vCPUs (Intel Xeon).", "HSE06 single point with band energies (11 atoms, 75 k-points, bands at 2 k-points): 26 s on 16 vCPUs (Intel Xeon).", "HSE06 single point (44 atoms, 6 k-points, cell with vacuum): 2.1 min on 16 vCPUs (Intel Xeon).", "Together these used 29 vCPU-hours.", "These runs were for 10 cuts of its faces together."]}}